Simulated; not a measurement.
{"formula": "Cs2Pb2Cl5F", "space_group": "Amm2", "property": "relaxed structure and formation energy", "method": {"name": "r²SCAN+rVV10", "program": "dft"}, "notes": ["The values with spin–orbit coupling rest on a further run, with no atom moved. All the others leave it out. In our tests on four compounds of Pb, formation energies lay 0.12 eV per atom below measured enthalpies on average without the coupling, and 0.03 below with it.", "The hull is built from a list of measured and predicted phases of these elements, in the same method. Most of those were relaxed by a learned potential and then loosely by DFT, which in a few left the potential's cell as it was.", "Without spin–orbit coupling, which lowers free atoms of Tl, Pb, Bi and Po, the cohesive energy is too high.", "A label such as Cs1 counts that element's sites, in the structure's order.", "The formation energy is relative to bcc Cs, fcc Pb, Cl₂ molecules and F₂ molecules.", "Our list of phases has no other structure of this formula, so none was compared.", "Without spin–orbit coupling, the gap in r²SCAN+rVV10 of a halide of Tl or Pb is typically about 10% too narrow.", "With spin–orbit coupling a gap in r²SCAN+rVV10 is usually too narrow, so it needn't be nearer the real one than the gap without."], "caution": "Some of these results are doubtful; see the notes after them.", "values": {"formation_energy_eV_per_atom": -1.98, "energy_above_hull_meV_per_atom": 35, "cohesive_energy_eV_per_atom": 3.5, "band_gap_eV": 2.72, "gap_is_direct": false, "least_direct_gap_eV": 2.85, "density_g_per_cm3": 4.57, "volume_Å3_per_atom": 31.85, "magnetic_order": "none", "formation_energy_with_spin_orbit_eV_per_atom": -1.917, "band_gap_with_spin_orbit_eV": 1.75, "least_direct_gap_with_spin_orbit_eV": 1.75, "dimensions_of_bonding": 3, "is_polar": true, "nearest_neighbours_Å": {"Pb–F": 2.36, "Pb–Cl": 2.79, "Cs–F": 3.39, "Cs–Cl": 3.53}, "neighbours": {"Cs1": "10 Cl at 3.53 to 3.93 Å", "Cs2": "2 F at 3.39 Å and 10 Cl at 3.66 to 4.12 Å", "Pb": "1 F at 2.36 Å and 5 Cl at 2.79 to 2.93 Å [PbFCl₅ octahedron, angles 83 to 111°]", "Cl1 and Cl2": "2 Pb at 2.85 to 2.89 Å (160 to 173° apart) and 4 Cs at 3.66 to 3.93 Å", "Cl3": "2 Pb at 2.79 and 2.93 Å (160° apart) and 4 Cs (2 at 3.53 and 2 at 4.12 Å)", "F": "2 Pb at 2.36 Å (133° apart) and 2 Cs at 3.39 Å"}, "lowest_mixture_of_other_formulas": [{"formula": "Cs4PbCl6", "space_group": "R-3c", "share_of_atoms": 0.471, "formation_energy_eV_per_atom": -2.113, "structure_is_from": "the Materials Project"}, {"formula": "PbClF", "space_group": "P4/nmm", "share_of_atoms": 0.3, "formation_energy_eV_per_atom": -2.091, "structure_is_from": "the Materials Project"}, {"formula": "CsPb2Cl5", "space_group": "I4/mcm", "share_of_atoms": 0.229, "formation_energy_eV_per_atom": -1.71, "structure_is_from": "the Materials Project"}], "energy_above_that_mixture_meV_per_atom": 35}, "structure": {"cell": {"a": 5.68, "b": 10.015, "c": 11.196}, "sites": [["Cs", "2a", 0, 0, 0], ["Cs", "2a", 0, 0, 0.4422], ["Pb", "4e", 0.5, 0.2154, 0.6921], ["Cl", "2b", 0.5, 0, 0.2362], ["Cl", "4d", 0, 0.216, 0.7072], ["Cl", "4e", 0.5, 0.2024, 0.9538], ["F", "2b", 0.5, 0, 0.6076]], "relaxed_in": "r²SCAN+rVV10", "before_relaxation": {"source": "a calculated one, made by putting other elements into a structure from the Materials Project or the Crystallography Open Database and relaxing it with the learned potential PET-OMat", "space_group": "Amm2", "cell": {"a": 5.812, "b": 10.434, "c": 11.382}, "sites": [["Cs", "2a", 0, 0, 0], ["Cs", "2a", 0, 0, 0.4536], ["Pb", "4e", 0.5, 0.2216, 0.7099], ["Cl", "2b", 0.5, 0, 0.2543], ["Cl", "4d", 0, 0.2252, 0.712], ["Cl", "4e", 0.5, 0.2049, 0.9652], ["F", "2b", 0.5, 0, 0.6586]]}}, "notes_on_the_results": {"notes": ["DFT reaches this structure both by itself and after a learned potential has taken the relaxation's first steps. No distortion of lower symmetry was looked for, except any that an order of spins or orbitals brings, so the crystal may be unstable against one.", "The crystal's relaxation moved far from the starting structure.", "Through its 5 Cl and 1 F, Pb shares corners with 6 Pb (Pb–F/Cl–Pb 133 to 173°). That count leaves out Cs.", "No moments survive from a start with parallel spins.", "The band gap is indirect, from the zone-boundary point k = (0.5, 0, 0) to the zone-boundary point k = (0.5, 0, 1). The least direct gap lies at the zone-boundary point k = (0.5, 0, 0). Here k is in the reciprocal axes of the conventional cell."], "on_the_method": {"known_error": "On compounds with a large volume per atom in our tests, it missed measured formation enthalpies by 0.06 eV per atom and volumes by 1.7% on average. Its competing phases and elements may have used any of our builds. Put on one zero, their energies agreed within 0.13 meV per atom in nine of ten, but about one magnetic run in fifty ended in another state."}}, "run_times": {"relaxation_and_ground_state": ["The learned potential PET-MAD, first guess at the structure, which DFT may not use (10 atoms): 10 s on 4 vCPUs (Intel Xeon).", "r²SCAN+rVV10 single point, 4 runs (10 atoms): from 5 s (24 k-points) to 24 s (120 k-points) on 4 vCPUs, summing to 55 s.", "r²SCAN+rVV10 relaxation, 2 runs (10 atoms): 12 s (16 k-points, 7 steps) and 14 s (32 k-points, 6 steps) on 4 vCPUs (AMD EPYC).", "r²SCAN+rVV10 single point with band energies (10 atoms, 32 k-points, bands at 53 k-points): 6 s on 16 vCPUs (Intel Xeon).", "r²SCAN+rVV10 single point with band energies (10 atoms, 32 k-points, bands at 30 k-points): 10 s on 4 vCPUs (AMD EPYC).", "r²SCAN+rVV10+SOC single point with band energies, 2 runs (10 atoms, 24 k-points): 9 s (bands at 10 k-points) and 28 s (with a search for the band edges over many further k-points) on 16 vCPUs.", "Together these used 18 vCPU-minutes."]}}